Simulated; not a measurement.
{"formula": "CaAl2O(BO3)2", "space_group": "R-3c", "property": "electronic permittivity and Born charges", "method": {"name": "HSE06 perturbation theory, with the ions held, on the structure from r²SCAN", "program": "dft", "known_error": "In our tests of HSE06 on 19 crystals without moments, the electronic permittivity was typically 2% from the measured one, and at worst 35% too low."}, "notes": ["The indices and the reflectance, at normal incidence, hold well below the gap and above the vibrations, and the polarisability is by Clausius and Mossotti's relation. A single permittivity is a mean over directions, and the single index and the reflectance follow from the mean electronic permittivity. The principal indices are listed lowest first, and the birefringence is their spread.", "Tensors have x along a and y in the plane of a and b, and a Born tensor is that of the atom at its site's listed position, with a row for each direction of the field. An element's sites are numbered in the structure's order.", "The structure's stability wasn't tested in HSE06.", "The remaining notes are on the crystal's structure and ground state.", "The gap in r²SCAN is typically 20 to 30% too narrow, by our tests."], "values": {"electronic_permittivity": 2.34, "refractive_index": 1.53, "principal_refractive_indices": [1.482, 1.552, 1.552], "birefringence": 0.07, "reflectance_below_the_gap": 0.044, "electronic_polarisability_Å3_per_formula_unit": 11.5, "electronic_permittivity_tensor": [[2.41, 0, 0], [0, 2.41, 0], [0, 0, 2.2]], "born_charges_e": [{"site": "Ca", "mean": 2.33, "tensor": [[2.4, 0.06, 0], [-0.06, 2.4, 0], [0, 0, 2.19]]}, {"site": "Al", "mean": 2.72, "tensor": [[2.64, 0.15, 0], [-0.15, 2.64, 0], [0, 0, 2.88]]}, {"site": "B", "mean": 2.09, "tensor": [[2.8, -0.09, 0], [0.09, 2.8, 0], [0, 0, 0.67]]}, {"site": "O1", "mean": -1.72, "tensor": [[-1.22, 0, 0], [0, -1.22, 0], [0, 0, -2.71]]}, {"site": "O2", "mean": -1.7, "tensor": [[-2.05, -0.55, 0.22], [-0.55, -1.96, -0.13], [0.24, -0.08, -1.1]]}]}, "structure": {"cell": {"a": 4.821, "c": 46.675}, "sites": [["Ca", "6b", 0, 0, 0], ["Al", "12c", 0, 0, 0.2141], ["B", "12c", 0, 0, 0.1343], ["O", "6a", 0, 0, 0.25], ["O", "36f", 0.0316, 0.4032, 0.0314]], "relaxed_in": "r²SCAN", "starting_structure": "a calculated one from the Materials Project"}, "ground_state": {"method": "r²SCAN", "program": "dft", "energy_above_hull_meV_per_atom": 20, "magnetic_order": "none"}, "run_times": {"this_property": ["HSE06 single point (24 atoms, 16 k-points): 12 s on 16 vCPUs (AMD EPYC).", "HSE06 DFPT permittivity and Born charges with their ground state (24 atoms, 16 k-points): 4.5 min on 16 vCPUs (AMD EPYC).", "Together these used 75 vCPU-minutes."]}}